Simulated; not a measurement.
{"property": "migration barrier of a dopant or an impurity", "host": "ZnO", "host_structure": "wurtzite", "guest": "Mn", "defect": "interstitial Mn", "charge": 2, "unpaired_electrons": 5, "choice_of_charge": "A rough first look in r²SCAN tried the charges +3, +2, +1 and 0, and set aside +1 and 0, for which it had no lowest form that held its carriers. This one was taken as the lowest of the rest over part of the gap. It needn't be the stable one at a given Fermi level.", "definition": "The highest point of the lowest path that was found on which the guest can travel without end in at least one direction, counted from the defect's lowest form (a form is a relaxed local minimum), at a fixed charge and spin. As for diffusion in equilibrium, the path needn't pass through that form, though a guest that starts there has to get out of it first. The guest may take a host atom's site while that atom stays beside it (within 3.3 Å for the lowest form, unless the path has a lower one, and about 4.7 Å on the way, or 0.3 Å more in the larger cell). It leaves out the energy to form the defect, and any trapping at others.", "method": "Plane-wave PAW DFT in our DFT code, on the host's r²SCAN lattice, with the supercell fixed and all atoms free. Forms were relaxed from many starts and joined by climbing-image elastic bands, in r²SCAN at 420 eV, in 96 sites with one mean-value k-point. The search then went on from its low forms and hops in 300 sites with one mean-value k-point. In all it took 155 relaxations and 134 bands in r²SCAN. r²SCAN's barrier is from single points on the deciding structures, at 520 eV with 2×2×2 k-points. HSE06's adds to each of those the change from r²SCAN to HSE06 in the 96-site cell, where both relaxed the forms and the bands. HSE06 had no search of its own. The number of unpaired electrons was held, and a path on which it changes could be lower. A charged cell has a uniform background, and no correction, which would nearly cancel in a barrier. There is no zero-point, thermal, spin–orbit or added dispersion term.", "known_errors": "Against measured barriers of interstitials, r²SCAN missed 13 in covalent semiconductors, mostly silicon, by 0.11 eV on average (at worst 0.75 too low); 5 of H, Li and He in TiO₂, SnO₂ and In₂O₃ by 0.42 eV on average (at worst 1.15 too low); and 10 loosely measured ones, most in nitrides, by 0.43 eV on average (at worst 1.15 too low). HSE06 did about as well. None was of a halogen or in HfO₂, ZrO₂ or Al₂O₃, and a measured barrier can include trapping or be along a harder direction. The search can miss a lower form or path. A second one, with other random starts and twice the effort, moved 3 of 97 barriers by over 0.1 eV. VASP, on the same structures, came within 0.02 eV of 18 r²SCAN barriers of closed-shell defects in hosts with a gap, on average, and 0.11 at worst.", "migration_barrier_eV": {"r2SCAN": 0.56, "HSE06": 0.66}, "r2SCAN_barrier_is_for_travel": "in all three dimensions, to within about 0.05 eV", "directions": {"about": "These are r²SCAN's as relaxed, and those by extent count from form A. Directions and planes are in the conventional cell, and stand for their equivalents, which together may span more dimensions than one path does. All but the lowest had a lighter search, and so are upper bounds.", "r2SCAN_barriers_by_extent_of_travel_eV": {"within the (0 0 1) plane": 0.56, "in all three dimensions": 0.59}}, "path": {"about": "Structures and energies here are r²SCAN's as relaxed, before the final single points, and energies count from form A. A letter stands for all of a form's copies by symmetry, and a hop may be taken either way. Up to five of the lowest forms are listed, with those on the path. Other atoms than those named may lie well off their sites.", "forms": {"A": {"r2SCAN_energy_eV": 0.0, "is": "Mn between the sites. Nearest to the guest are 1 O at 1.96 Å and 4 O at 2.19 to 2.23 Å."}, "B": {"r2SCAN_energy_eV": 0.08, "is": "Mn between the sites. Nearest to the guest are 3 O at 2.06 Å, 3 O at 2.35 Å and 3 Zn at 2.46 Å."}, "C": {"r2SCAN_energy_eV": 0.1, "is": "Mn on a site of Zn, with a displaced Zn atom 2.7 Å from it. Nearest to the guest are 4 O at 1.97 to 2.14 Å."}, "D": {"r2SCAN_energy_eV": 0.12, "is": "Mn 0.4 Å from a site of Zn, with a displaced Zn atom 2.5 Å from it. Nearest to the guest are 4 O at 1.91 to 2.21 Å."}, "E": {"r2SCAN_energy_eV": 0.12, "is": "Mn on a site of Zn, with a displaced Zn atom 2.9 Å from it. Nearest to the guest are 4 O at 1.99 to 2.10 Å."}, "F": {"r2SCAN_energy_eV": 0.14, "is": "Mn 0.3 Å from a site of Zn, with a displaced Zn atom 2.7 Å from it. Nearest to the guest are 4 O at 1.97 to 2.13 Å."}}, "hops": [{"hop": 1, "between": ["B", "A"], "largest_moves": "Zn by 0.7 Å", "r2SCAN_energies_along_it_eV": [0.08, 0.09, 0.06, 0.02, 0.0]}, {"hop": 2, "between": ["A", "F"], "largest_moves": "Zn by 1.8 Å and Mn by 1.6 Å", "r2SCAN_energies_along_it_eV": [0.0, 0.17, 0.46, 0.56, 0.41, 0.1, 0.14], "is_the_highest": true}, {"hop": 3, "between": ["F", "C"], "largest_moves": "Zn by 0.6 Å", "r2SCAN_energies_along_it_eV": [0.14, 0.15, 0.14, 0.12, 0.1]}], "a_sequence_of_hops_that_repeats": [1, 1, 2, 3, 3, 2], "at_the_highest_saddle": "Nearest to the guest are 3 O at 1.93 to 2.13 Å."}, "r2SCAN_as_relaxed_by_sites_in_the_supercell_eV": {"96": 0.56, "300": 0.56, "96, for the larger cell's form and saddle": 0.57}, "structures": {"about": "The cells are the host's r²SCAN ones. The atoms are those within 4.5 Å of the guest, in Å from it, as r²SCAN relaxed them. The saddle needn't lie beside the lowest form.", "space_group": "P6_3mc (186)", "conventional_cell_ang": [[3.235, 0.0, 0.0], [-1.618, 2.802, 0.0], [0.0, 0.0, 5.211]], "supercell_ang": [[0.0, 0.0, -15.634], [8.088, -14.008, 0.0], [-8.088, -14.008, 0.0]], "lowest_form": ["Mn 0.00 0.00 0.00", "O 1.26 0.73 1.32", "O -0.28 -1.94 0.98", "O -1.82 0.73 0.98", "O -0.33 1.59 -1.53", "O 1.21 -1.08 -1.53", "Zn 1.49 0.86 -1.86", "Zn -0.41 -2.28 -1.06", "Zn -2.17 0.79 -1.06", "Zn 1.43 -1.20 1.91", "Zn -0.32 1.84 1.91", "O -1.93 -1.11 -1.54", "Zn -1.99 -1.15 1.75", "Zn -0.32 3.53 -0.91", "Zn 2.90 -2.04 -0.91", "O 2.93 -2.05 1.06", "O -0.31 3.57 1.06", "Zn 2.93 1.69 1.70", "O 3.09 1.78 -1.69", "Zn 1.29 -1.23 -3.62", "Zn -0.42 1.73 -3.62", "O -0.33 1.70 3.81", "O 1.31 -1.13 3.81", "Zn -1.98 -1.14 -3.55", "O -3.55 -2.05 1.05", "Zn -0.31 -3.89 1.67", "Zn -3.52 1.68 1.67", "Zn -3.59 -2.07 -0.93", "O 1.33 0.77 -3.99", "O -1.92 -1.11 3.69", "O -3.67 1.75 -1.61", "O -0.32 -4.06 -1.61"], "highest_saddle": ["Mn 0.00 0.00 0.00", "O 0.77 0.57 1.67", "O 0.74 -1.38 -1.17", "O -0.91 1.51 -1.19", "Zn 0.87 1.83 -1.71", "Zn -0.89 -2.42 -0.60", "O -0.77 -2.15 1.38", "Zn -2.65 0.54 -0.57", "Zn 0.87 -1.37 2.24", "O -2.37 0.57 1.39", "Zn -0.87 1.58 2.23", "O -2.43 -1.31 -1.17", "Zn 2.42 -2.23 -0.54", "O 2.66 1.67 -1.34", "Zn -2.43 -1.30 2.08", "Zn 0.81 -1.25 -3.14", "Zn 2.45 1.51 2.10", "O 2.43 -2.22 1.44", "Zn -0.95 3.46 -0.44", "O 0.82 0.72 -3.61", "O -0.82 3.38 1.49", "Zn -1.02 1.53 -3.40", "Zn 4.07 0.54 -0.55", "Zn -2.46 -1.35 -3.17", "O 4.03 0.57 1.42", "O 0.81 4.08 -1.21", "Zn 2.60 3.48 -0.45", "O 4.03 -1.31 -1.18", "O 2.44 3.37 1.47", "O -0.80 -2.20 -3.76", "O 0.81 -1.30 4.16", "O -0.82 -4.21 -1.23"]}, "warnings_in_any_run_including_those_set_aside": {"cutoff_below_recommended": "The cutoff of 420 eV is below the recommended 500 eV.", "changed_orbitals": "An atom's p, d or f electrons moved to other orbitals or atoms between two SCF runs.", "changed_spin": "The magnetic moment of an atom or the cell changed by 0.6 Bohr magnetons between two SCF runs.", "neb_end_point": "The last end point is at least 0.010 eV higher than another geometry on the same side of the energy maximum, so the barrier from this end point is underestimated."}, "run_times": ["a first look at one charge, with several r²SCAN relaxations side by side, in our DFT code (97 atoms): 644 s on 16 vCPUs (AMD EPYC).", "a stretch of the search, which is many r²SCAN relaxations and elastic bands, in our DFT code, 6 runs (97 atoms): 2,092 to 6,684 s each on 16 vCPUs (AMD EPYC, Intel Xeon).", "r²SCAN single point, in our DFT code, 2 runs (97 atoms): 26 to 37 s each on 16 vCPUs (AMD EPYC).", "a stretch of the search, which is many r²SCAN relaxations and elastic bands, in our DFT code, 3 runs (301 atoms): 1,541 to 6,589 s each on 32 vCPUs (AMD EPYC).", "r²SCAN single point, at the higher cutoff and on the finer mesh, in our DFT code, 6 runs (301 atoms): 940 to 1,099 s each on 16 vCPUs (AMD EPYC).", "relaxations in r²SCAN and then in HSE06, in our DFT code, 3 runs (97 atoms): 200 to 241 s each on 16 vCPUs (AMD EPYC).", "elastic bands in r²SCAN and then in HSE06, with their ends' relaxations, in our DFT code, 3 runs (97 atoms): 903 to 1,101 s each on 16 vCPUs (AMD EPYC).", "HSE06 single point, in our DFT code (97 atoms): 122 s on 16 vCPUs (AMD EPYC)."]}